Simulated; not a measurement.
{"formula": "CrV2Te6", "space_group": "C2/m", "property": "electric field gradients and quadrupole couplings", "method": {"name": "r²SCAN+rVV10", "program": "dft", "known_error": "In our tests on 74 crystals, none a known magnet or with a U, 83 quadrupole couplings lay typically 10% from the measured ones, but small ones can be far off, and in four salts with nearly degenerate d orbitals Fe's Mössbauer splittings were mostly 1.6 to 3 times too large."}, "notes": ["The gradients are for atoms at rest. Vzz is the tensor's principal value of largest size. A coupling is the size of eQVzz/h, for the isotope's tabulated quadrupole moment Q (Stone, IAEA, INDC(NDS)-0833, 2021). A site's number counts its element's sites in the structure's order.", "Spin–orbit coupling is left out, which can move the gradients at and beside Te. In our tests it moved some heavy elements' by next to nothing, and Bi's in Bi₂Se₃ by over half.", "The gradients are those of the magnetic state, whose order, uneven filling of the orbitals or slight distortion can give a site a gradient or an asymmetry that the structure's symmetry forbids. Where it makes a site's atoms differ, the largest is given. An NQR line leaves out the hyperfine field of that order, which would split it.", "The remaining notes are on the crystal's structure and ground state.", "r²SCAN+rVV10 can give a metal moments that are too large, or that the real one lacks, and can choose the wrong order."], "caution": "Some of these results are doubtful; see the notes after them.", "values": {"sites": {"Cr": {"Vzz_1e21_V_per_m2": -1.12, "asymmetry": 0.68, "isotope": "53Cr", "quadrupole_coupling_size_MHz": 4.06, "highest_NQR_line_MHz": 2.18}, "V": {"Vzz_1e21_V_per_m2": 2.99, "asymmetry": 0.97, "isotope": "51V", "quadrupole_coupling_size_MHz": 3.76, "highest_NQR_line_MHz": 0.723}, "Te1": {"Vzz_1e21_V_per_m2": -13.6, "asymmetry": 0.76}, "Te2": {"Vzz_1e21_V_per_m2": -16.2, "asymmetry": 0.17}, "Te3": {"Vzz_1e21_V_per_m2": -13.7, "asymmetry": 0.35}}}, "structure": {"cell": {"a": 17.165, "b": 3.655, "c": 7.945, "beta": 107.15}, "sites": [["Cr", "2a", 0, 0, 0], ["V", "4i", 0.3238, 0, 0.6469], ["Te", "4i", 0.1649, 0, 0.0931], ["Te", "4i", 0.1626, 0, 0.5935], ["Te", "4i", 0.4928, 0, 0.7481]], "relaxed_in": "r²SCAN+rVV10", "starting_structure": "a calculated one from the Alexandria database"}, "ground_state": {"method": "r²SCAN+rVV10", "program": "dft", "energy_above_hull_meV_per_atom": 79, "magnetic_order": "ferromagnetic", "kind_of_order_is_decided_in_this_method": false}, "notes_on_the_results": {"notes": ["By Löwdin's projections, V's d orbitals hold 3.87 electrons, and dxy + dx²−y² − (dxz + dyz)/2 − dz² is +0.12, with z along the axis of Vzz. These counts move charge from anions to cations, so they compare only between sites with like neighbours, and to about 0.03 electron. A positive imbalance makes Vzz more positive, but uneven p orbitals, which aren't counted, often outweigh it.", "At Cr, Te1, Te2 and Te3, a coarser mesh of k-points may change the gradient by up to a quarter, or by 0.04 × 10²¹ V/m² where it is small.", "Where the asymmetry is near 1, Vzz's sign and axis say little.", "The remaining notes are on the crystal's structure and ground state.", "Another structure of this formula, one from OQMD in space group C2/m too but with its atoms arranged differently, lies 12 meV per atom below the crystal.", "The magnetic order is undecided, since the lowest states are too close to rank with confidence."]}, "run_times": {"this_property": ["r²SCAN+rVV10 single point with electric field gradients, 2 runs (9 atoms, spin-polarised): 93 s (864 k-points) and 2.9 min (1,728 k-points) on 16 vCPUs (AMD EPYC).", "r²SCAN+rVV10 single point (9 atoms, 450 k-points, spin-polarised): 76 s on 16 vCPUs (AMD EPYC).", "Together these used 91 vCPU-minutes."]}}